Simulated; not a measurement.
{"formula": "AgBr", "space_group": "Fm-3m", "property": "sound speeds, the Debye temperature, and rough estimates of the thermal conductivity", "method": {"name": "Christoffel's equation for sound, starting from the crystal as relaxed in optB88-vdW", "program": "VASP 6.6.1", "run_in": "optB88-vdW", "by_quantity": ["Debye temperature, longitudinal speed of sound, transverse speed of sound: optB88-vdW, from the elastic constants"], "in_general": "The elastic constants, from strained cells in the ground state's own method, give the speeds and the Debye temperature. Cahill's model gives the conductivity of a glass, and Slack's formula a rough one for the crystal, with no scattering calculated and the anharmonicity guessed from Poisson's ratio. In our test on 51 measured crystals, with r²SCAN's elastic constants, Slack's was typically off by a factor of 2.6, either way. The ground state's own program gives the stresses. Our own scripts fit the elastic constants to them, and apply the published formulas."}, "values": {"longitudinal_sound_speed_of_a_polycrystal_in_km/s": 3.02, "shear_sound_speed_of_a_polycrystal_in_km/s": 1.25, "Debye_mean_of_the_sound_speeds_in_km/s": 1.39, "highest_sound_speed_in_any_direction_in_km/s": 3.25, "lowest_sound_speed_in_any_direction_in_km/s": 1.03, "acoustic_impedance_of_a_polycrystal_in_MRayl": 19.3, "Debye_temperature_from_the_elastic_constants_in_K": 143, "least_lattice_thermal_conductivity_at_300_K_by_Cahill's_model_in_W/(m_K)": 0.35, "lattice_thermal_conductivity_at_300_K_by_Slack's_formula_in_W/(m_K)": 0.7}, "structure": {"cell": {"a": 5.802}, "sites": [["Ag", "4a", 0, 0, 0], ["Br", "4b", 0.5, 0.5, 0.5]], "relaxed_in": "optB88-vdW", "starting_structure": "a measured one from the Crystallography Open Database"}, "notes_on_the_results": {"notes": ["Sound, from the elastic constants by VASP's optB88-vdW: in a polycrystal 3.02 km/s lengthwise and 1.25 in shear, from a bulk modulus of 44.8 GPa, a shear modulus of 9.9 GPa and a density of 6.39 g/cm³. Its acoustic impedance is 19.3 MRayl.", "The three waves' speeds in km/s are 3.25, 1.03 and 1.03 along a. Over all directions they range from 1.03 to 3.25.", "Debye temperature: 143 K, from a mean speed of 1.39 km/s, which is over the single crystal's directions and weights the slowest waves most.", "Cahill's model gives 0.35 W/(m K) at 300 K for the conductivity that its lattice would have as a glass, which is roughly the least that it could have.", "Slack's formula gives 0.72 W/(m K) at 300 K, for 2 atoms in the primitive cell and a Grüneisen parameter of 2.59, which is only guessed from Poisson's ratio, 0.40. No scattering of phonons was calculated."]}, "run_times": {"this_calculation": ["The learned potential PET-OMat, finite-difference Hessian to precondition DFT's relaxation, 2 runs (2 atoms): 1 s each on 4 vCPUs (AMD EPYC).", "VASP, optB88-vdW relaxation in a fixed cell for the elastic constants, 2 runs (2 atoms, 1,024 k-points, 1 step): 33 to 36 s each on 16 vCPUs.", "Together these used 19 vCPU-minutes."]}}